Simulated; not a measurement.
{"formula": "Sn2SeS", "space_group": "Pmc2_1", "property": "effective masses", "method": {"name": "r²SCAN+rVV10 without spin–orbit coupling or phonons, as the bare bands' conductivity masses, averaged over each edge's carriers at 300 K", "program": "The DFT code and BoltzTraP2 26.3.1", "known_error": "In our tests against HSE06 with spin–orbit coupling, r²SCAN's mean masses were 8% off for the electrons of 12 semiconductors and 13% off for the holes of nine, which were mostly too light."}, "notes": ["The layers lie in the ab plane.", "A carrier's mass is the harmonic mean over directions.", "The distance to the next band is the least at one k-point, among the states within 0.1 eV of the edge.", "Spin–orbit coupling on its heavy atoms can change the masses markedly.", "Coordinates of k are in the reciprocal axes of the conventional cell."], "caution": "The crystal's structure or ground state is in some doubt; see the notes after the results.", "structure": {"cell": {"a": 4.034, "b": 4.538, "c": 11.339}, "sites": [["Sn", "2a", 0, 0.1071, 0], ["Sn", "2b", 0.5, 0.3547, 0.2362], ["Se", "2a", 0, 0.2367, 0.7602], ["S", "2b", 0.5, 0.2631, 0.4642]], "relaxed_in": "r²SCAN+rVV10", "starting_structure": "a calculated one from the Materials Project"}, "values": {"electron_mass_mₑ": 0.26, "electron_masses_by_direction_mₑ": {"along a": 0.19, "along b": 0.22, "along c": 0.58}, "electron_mass_within_layers_mₑ": 0.2, "electron_density_of_states_mass_mₑ": 0.48, "effective_density_of_conduction_states_at_300_K_per_cm3": 8.4e+18, "conduction_bottom_at": "near k = (0.32, 0, 0)", "distance_to_the_next_conduction_band_eV": 0.59, "hole_mass_mₑ": 0.43, "hole_masses_by_direction_mₑ": {"along a": 0.26, "along b": 0.44, "along c": 1.1}, "hole_mass_within_layers_mₑ": 0.33, "hole_density_of_states_mass_mₑ": 0.53, "effective_density_of_valence_states_at_300_K_per_cm3": 9.7e+18, "valence_top_at": "zone-boundary point k = (0, 0.5, 0)", "distance_to_the_next_valence_band_eV": 0.28}, "ground_state": {"method": "r²SCAN+rVV10", "program": "dft", "energy_above_hull_meV_per_atom": 5, "magnetic_order": "none"}, "notes_on_the_results": {"notes": ["The remaining notes are on the crystal's structure and ground state.", "At its size, the gap in r²SCAN+rVV10 is typically 20 to 40% too narrow, by our tests, and can be under half the real one."]}, "run_times": {"this_property": ["r²SCAN+rVV10 single point with band energies, 2 runs (8 atoms, 100 k-points): 13 s (bands at 1 k-point) and 18 s (bands at 60 k-points) on 4 vCPUs (AMD EPYC).", "r²SCAN+rVV10 single point with band energies, 5 runs (8 atoms, 100 k-points): from 11 s (bands at 245 k-points) to 18 s (bands at 320 k-points) on 16 vCPUs (AMD EPYC), summing to 69 s.", "BoltzTraP2, band interpolation and Boltzmann transport (8 atoms, 4 bands, 775 irreducible k-points): 23 s on 4 vCPUs (Intel Xeon).", "Together these used 22 vCPU-minutes."]}}